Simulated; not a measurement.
{"formula": "Ti4FeCo5", "space_group": "P4/mmm", "property": "relaxed structure and formation energy", "method": {"name": "r²SCAN", "program": "dft", "known_error": "On magnetic metals in our tests, it missed measured formation enthalpies by 0.08 eV per atom and volumes by 2% on average. Its competing phases and elements may have used any of our builds. Put on one zero, their energies agreed within 0.13 meV per atom in nine of ten, but about one magnetic run in fifty ended in another state."}, "notes": ["A learned potential took the relaxation's first steps, and DFT finished it. No distortion of lower symmetry was looked for, except any that an order of spins or orbitals brings, so the crystal may be unstable against one.", "The hull is built from a list of measured and predicted phases of these elements, in the same method. Most of those were relaxed by a learned potential and then loosely by DFT, which in a few left the potential's cell as it was.", "In our tests the cohesive energies of 22 transition metals missed by 0.4 eV per atom on average, and a compound carries its elements' errors in proportion.", "The states at the Fermi level are averaged over about 0.1 eV.", "A label such as Ti1 counts that element's sites, in the structure's order.", "The formation energy is relative to ω-Ti (lower in r²SCAN than its usual form), ferromagnetic bcc Fe and ferromagnetic fcc Co (lower in r²SCAN than its usual form).", "Our list of phases has no other structure of this formula, so none was compared.", "r²SCAN puts the magnetic metals Cr, Fe and Co too low in energy beside many of their compounds, so one that has been made can seem unstable, most of all where that element is among its competing phases. In our tests, the formation energies of CoSb, Co₂P, Zr₂Co, HfCo₂, FeGe, FeSi and Cr₃Si lay about 0.1 to 0.2 eV per atom above measured ones, but those of Pt's alloys with Cr or Fe (CrPt₃, FePt, FePt₃ and Fe₃Pt) lay about as far below.", "r²SCAN can give a metal moments that are too large, or that the real one lacks, and can choose the wrong order."], "values": {"formation_energy_eV_per_atom": -0.363, "energy_above_hull_meV_per_atom": 8, "cohesive_energy_eV_per_atom": 5.07, "band_gap_eV": 0.0, "states_at_fermi_level_per_eV_per_atom": 0.47, "unenhanced_sommerfeld_coefficient_mJ_per_K2_per_mol_of_atoms": 1.1, "density_g_per_cm3": 6.94, "volume_Å3_per_atom": 12.96, "magnetic_order": "ferromagnetic", "kind_of_order_is_decided_in_this_method": true, "net_moment_μB_per_formula_unit": 8.36, "dimensions_of_bonding": 3, "is_polar": false, "nearest_neighbours_Å": {"Fe–Co": 2.5, "Ti–Co": 2.57}, "neighbours": {"Ti1": "8 Co (4 at 2.57 and 4 at 2.58 Å), 1 Fe at 2.87 Å and 5 Ti (4 at 2.96 and 1 at 3.01 Å)", "Ti2": "8 Co at 2.58 Å and 6 Ti (4 at 2.96 and 2 at 3.01 Å)", "Fe": "8 Co at 2.50 Å and 2 Ti at 2.87 Å", "Co1": "8 Ti at 2.58 Å and 6 Co (4 at 2.96 and 2 at 3.01 Å)", "Co2": "4 Fe at 2.50 Å, 4 Ti at 2.58 Å and 6 Co (1 at 2.72, 4 at 2.96 and 1 at 3.01 Å)", "Co3": "8 Ti (4 at 2.57 and 4 at 2.58 Å) and 6 Co (4 at 2.96 and 2 at 3.01 Å)"}, "shortest_distances_of_other_pairs_Å": {"Fe–Fe": 2.96}, "lowest_mixture_of_other_formulas": [{"formula": "TiCo", "space_group": "Pm-3m", "share_of_atoms": 0.8, "formation_energy_eV_per_atom": -0.408, "structure_is_from": "the Materials Project"}, {"formula": "FeCo", "space_group": "Pm-3m", "share_of_atoms": 0.2, "formation_energy_eV_per_atom": -0.219, "structure_is_from": "the Materials Project"}], "energy_above_that_mixture_meV_per_atom": 8}, "structure": {"cell": {"a": 2.963, "c": 14.765}, "sites": [["Ti", "2g", 0, 0, 0.1945], ["Ti", "2g", 0, 0, 0.3981], ["Fe", "1a", 0, 0, 0], ["Co", "1d", 0.5, 0.5, 0.5], ["Co", "2h", 0.5, 0.5, 0.0922], ["Co", "2h", 0.5, 0.5, 0.2958]], "relaxed_in": "r²SCAN", "before_relaxation": {"source": "a calculated one from the Alexandria database", "space_group": "P4/mmm", "cell": {"a": 2.96, "c": 14.731}, "sites": [["Ti", "2g", 0, 0, 0.1942], ["Ti", "2g", 0, 0, 0.3983], ["Fe", "1a", 0, 0, 0], ["Co", "1d", 0.5, 0.5, 0.5], ["Co", "2h", 0.5, 0.5, 0.0929], ["Co", "2h", 0.5, 0.5, 0.2956]]}}, "run_times": {"relaxation_and_ground_state": ["The learned potential PET-OMat, first guess at the structure, which DFT may not use (10 atoms): 7 s on 4 vCPUs (Intel Xeon).", "r²SCAN single point, 16 runs (10 atoms): from 7 s (64 k-points, spin-polarised) to 47 s (676 k-points, spin-polarised) on 4 vCPUs (AMD EPYC), summing to 5.6 min.", "r²SCAN single point, 16 runs (20 atoms, spin-polarised, light settings): from 15 s (196 k-points) to 34 s (200 k-points) on 16 vCPUs (AMD EPYC), summing to 7.2 min.", "r²SCAN relaxation, 4 runs (spin-polarised): from 12 s (10 atoms, 324 k-points, 5 steps) to 37 s (20 atoms, 140 k-points, 7 steps) on 16 vCPUs (AMD EPYC), summing to 85 s.", "r²SCAN single point (10 atoms, 507 k-points, spin-polarised, light settings): 30 s on 4 vCPUs (AMD EPYC).", "r²SCAN single point with band energies (10 atoms, 676 k-points, bands at 175 k-points, spin-polarised): 22 s on 16 vCPUs (AMD EPYC).", "Together these used 2.8 vCPU-hours."]}}